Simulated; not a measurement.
{"formula": "Ba3Ga2N4", "space_group": "Pnna", "property": "effective masses", "method": {"name": "r²SCAN without spin–orbit coupling or phonons, as the bare bands' conductivity masses, averaged over each edge's carriers at 300 K", "program": "The DFT code and BoltzTraP2 26.3.1", "known_error": "In our tests against HSE06 with spin–orbit coupling, r²SCAN's mean masses were 8% off for the electrons of 12 semiconductors and 13% off for the holes of nine, which were mostly too light."}, "notes": ["A carrier's mass is the harmonic mean over directions.", "The distance to the next band is the least at one k-point, among the states within 0.1 eV of the edge.", "Coordinates of k are in the reciprocal axes of the conventional cell.", "The remaining notes are on the crystal's structure and ground state.", "The gap in r²SCAN is typically 20 to 30% too narrow, by our tests."], "values": {"electron_mass_mₑ": 0.42, "electron_masses_by_direction_mₑ": {"along b": 0.3, "along c": 0.42, "along a": 0.71}, "electron_density_of_states_mass_mₑ": 0.43, "effective_density_of_conduction_states_at_300_K_per_cm3": 7e+18, "conduction_bottom_at": "Γ", "distance_to_the_next_conduction_band_eV": 0.48, "hole_mass_mₑ": 2.8, "hole_masses_by_direction_mₑ": {"along c": 1.9, "along a": 2.9, "along b": 5.3}, "hole_density_of_states_mass_mₑ": 5.2, "effective_density_of_valence_states_at_300_K_per_cm3": 3e+20, "valence_top_at": "zone-boundary point k = (0, 0.5, 0.5)", "distance_to_the_next_valence_band_eV": 0.0}, "structure": {"cell": {"a": 6.21, "b": 10.493, "c": 10.064}, "sites": [["Ba", "4c", 0.25, 0, 0.094], ["Ba", "8e", 0.1102, 0.1557, 0.413], ["Ga", "4c", 0.25, 0, 0.7701], ["Ga", "4d", 0.6638, 0.25, 0.25], ["N", "8e", 0.0217, 0.0964, 0.6716], ["N", "8e", 0.1403, 0.647, 0.6283]], "relaxed_in": "r²SCAN", "starting_structure": "a measured one from the Crystallography Open Database"}, "ground_state": {"method": "r²SCAN", "program": "dft", "energy_above_hull_meV_per_atom": 0, "magnetic_order": "none"}, "notes_on_the_results": {"notes": ["Two bands meet at the valence top."]}, "run_times": {"this_property": ["r²SCAN single point with band energies, 6 runs (36 atoms, 16 k-points): from 55 s (bands at 24 k-points) to 4.1 min (bands at 320 k-points) on 16 vCPUs, summing to 15 min.", "r²SCAN single point with band energies (36 atoms, 16 k-points, bands at 1 k-point): 62 s on 4 vCPUs (Intel Xeon).", "BoltzTraP2, band interpolation and Boltzmann transport (36 atoms, 13 bands, 525 irreducible k-points): 14 s on 4 vCPUs (AMD EPYC).", "Together these used 4.1 vCPU-hours."]}}